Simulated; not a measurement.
{"formula": "Al2W3O12", "space_group": "Pbcn", "property": "the elastic constants, and the bulk, shear and Young's moduli", "method": {"name": "small strains, starting from the crystal as relaxed in SCAN", "program": "VASP 6.6.1", "run_in": "SCAN", "as_run": ["VASP strained the relaxed crystal, in SCAN."], "in_general": "The cell is strained slightly along each independent direction, its atoms are relaxed, and the elastic constants are read from the stresses, in the ground state's own method and magnetic order. The moduli are Hill's means for a dense polycrystal at 0 K. They say how a perfect crystal gives at first, and nothing of when it yields or breaks. Our DFT code, VASP or ABINIT gives the forces and stresses, and our own scripts fit the constants to them. Outside our DFT code they also relax the atoms, and they correct VASP's stress for its cutoff."}, "notes": ["VASP strained the relaxed crystal, in SCAN."], "values": {"bulk_modulus_in_GPa": null, "shear_modulus_in_GPa": null, "Young's_modulus_in_GPa": null}, "structure": {"cell": {"a": 12.543, "b": 9.037, "c": 9.131}, "sites": [["Al", "8d", 0.1199, 0.2502, 0.0351], ["W", "4c", 0, 0.5239, 0.25], ["W", "8d", 0.1448, 0.1028, 0.3793], ["O", "8d", 0.0202, 0.1817, 0.4235], ["O", "8d", 0.0633, 0.3649, 0.8826], ["O", "8d", 0.0973, 0.41, 0.1663], ["O", "8d", 0.1393, 0.0905, 0.9068], ["O", "8d", 0.172, 0.1356, 0.1919], ["O", "8d", 0.2438, 0.1824, 0.4918]], "relaxed_in": "SCAN", "starting_structure": "a calculated one from the Materials Project"}, "notes_on_the_results": {"notes": ["Stiffness: no result. A strained cell's calculation didn't finish."]}, "run_times": {"this_calculation": ["The learned potential PET-OMat, finite-difference Hessian to precondition DFT's relaxation, 5 runs (68 atoms): 22 to 24 s each on 4 vCPUs (Intel Xeon), summing to 1.9 min.", "VASP, SCAN relaxation in a fixed cell for the elastic constants, 4 runs (68 atoms, 24 k-points): from 3.3 h (13 steps) to 6.2 h (25 steps) on 32 vCPUs, summing to 21 h.", "VASP, SCAN relaxation in a fixed cell for the elastic constants, unfinished (68 atoms, 24 k-points): 10 h on 32 vCPUs (Intel Xeon).", "Together these used 978 vCPU-hours."]}}